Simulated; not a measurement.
{"formula": "MgMn4O8", "space_group": "P-1", "property": "relaxed structure and formation energy", "method": {"name": "r²SCAN+U (U = 1.7 eV on Mn)", "program": "dft", "known_error": "On oxides and halides with a U in our tests, it missed measured formation enthalpies by 0.03 eV per atom and volumes by 1% on average. Its competing phases and elements may have used any of our builds. Put on one zero, their energies agreed within 0.13 meV per atom in nine of ten, but about one magnetic run in fifty ended in another state."}, "notes": ["A learned potential took the relaxation's first steps, and DFT finished it. No distortion of lower symmetry was looked for, except any that an order of spins or orbitals brings, so the crystal may be unstable against one.", "The hull is built from a list of measured and predicted phases of these elements, in the same method. Most of those were relaxed by a learned potential and then loosely by DFT, which in a few left the potential's cell as it was.", "The energies of the metals with a U, and of O₂, F₂ and Cl₂, each have a shift that is fitted to measured formation enthalpies.", "A label such as Mn1 counts that element's sites, in the structure's order.", "The formation energy is relative to hcp Mg, Mn's fitted energy and O₂'s fitted energy.", "The relaxed crystal is itself among the listed phases, one from the Materials Project.", "In our tests on oxides, the gap in r²SCAN with a U missed measured ones by 0.5 eV on average, and was about as often too wide as too narrow.", "r²SCAN+U can choose the wrong magnetic order, or give one to a crystal that really has none."], "caution": "Some of these results are doubtful; see the notes after them.", "structure": {"cell": {"a": 5.192, "b": 5.695, "c": 5.841, "alpha": 62.68, "beta": 89.77, "gamma": 72.24}, "sites": [["Mg", "1a", 0, 0, 0], ["Mn", "2i", 0.4594, 0.5152, 0.7424], ["Mn", "2i", 0.4973, 0.0014, 0.7452], ["O", "2i", 0.2804, 0.7692, 0.862], ["O", "2i", 0.2852, 0.2192, 0.9035], ["O", "2i", 0.2946, 0.7578, 0.3354], ["O", "2i", 0.3175, 0.2318, 0.3935]], "relaxed_in": "r²SCAN+U (U = 1.7 eV on Mn)", "before_relaxation": {"source": "a calculated one from the Materials Project", "space_group": "P-1", "cell": {"a": 5.28, "b": 5.82, "c": 5.976, "alpha": 62.4, "beta": 89.56, "gamma": 71.9}, "sites": [["Mg", "1a", 0, 0, 0], ["Mn", "2i", 0.4581, 0.5157, 0.7428], ["Mn", "2i", 0.4978, 0.0015, 0.7463], ["O", "2i", 0.281, 0.7691, 0.8651], ["O", "2i", 0.2843, 0.2191, 0.903], ["O", "2i", 0.2956, 0.7564, 0.335], ["O", "2i", 0.3192, 0.2334, 0.3929]]}}, "values": {"formation_energy_eV_per_atom": -2.07, "energy_above_hull_meV_per_atom": 53, "band_gap_eV": 1.29, "gap_is_direct": false, "least_direct_gap_eV": 1.31, "density_g_per_cm3": 4.28, "volume_Å3_per_atom": 11.09, "magnetic_order": "antiferromagnetic", "kind_of_order_is_decided_in_this_method": true, "net_moment_μB_per_formula_unit": 0.0, "dimensions_of_bonding": 3, "is_polar": false, "nearest_neighbours_Å": {"Mn–O": 1.88, "Mg–O": 2.07}, "neighbours": {"Mg": "6 O (2 at 2.07, 2 at 2.08 and 2 at 2.13 Å) [MgO₆ octahedron, angles 79 to 101°]", "Mn1": "6 O at 1.88 to 2.25 Å [MnO₆ octahedron, uneven bonds, angles 78 to 108°]", "Mn2": "6 O at 1.88 to 1.96 Å [MnO₆ octahedron, angles 81 to 101°]", "O1": "3 Mn (1 at 1.88, 1 at 1.89 and 1 at 2.25 Å) and 1 Mg at 2.07 Å", "O2 and O3": "3 Mn at 1.89 to 2.14 Å and 1 Mg at 2.08 to 2.13 Å", "O4": "3 Mn (1 at 1.88, 1 at 1.90 and 1 at 2.00 Å)"}, "shortest_distances_of_other_pairs_Å": {"Mn–Mn": 2.84, "Mg–Mn": 2.98}, "lowest_mixture_of_other_formulas": [{"formula": "Mn5O8", "space_group": "C2/m", "share_of_atoms": 0.5, "formation_energy_eV_per_atom": -1.976, "structure_is_from": "the Materials Project"}, {"formula": "Mg2Mn3O8", "space_group": "R-3m", "share_of_atoms": 0.5, "formation_energy_eV_per_atom": -2.27, "structure_is_by_analogy": true}], "energy_above_that_mixture_meV_per_atom": 53}, "notes_on_the_results": {"notes": ["Through its 6 O, Mg shares edges with 6 Mn, and corners with 6 Mn. Through its 6 O, Mn1 shares edges with 1 Mg and 6 Mn, and corners with 3 Mg. Through its 6 O, Mn2 shares edges with 2 Mg and 6 Mn.", "Another structure of this formula, one from the Materials Project in space group R-3m, lies 2 meV per atom below the crystal, which counts as a tie, and its volume is about 3% larger.", "Occupations of the d shells' natural orbitals, out of 1 for each spin, with U = 1.7 eV on Mn: Mn1, majority 0.99 × 3, 0.98, 0.47 and minority 0.24, 0.16, 0.09, 0.08, 0.05; Mn2, majority 0.99 × 3, 0.50, 0.48 and minority 0.34, 0.32, 0.15, 0.12, 0.10.", "The electrons with a U may settle in several states, and this is the lowest that a search found in this cell.", "The band gap is indirect, from the zone-boundary point k = (0.5, 0.5, 0.5) to a point near k = (0.25, 0.48, 0.47). The least direct gap lies at the zone-boundary point k = (0.5, 0.5, 0.5). Here k is in the reciprocal axes of the conventional cell."]}, "run_times": {"relaxation_and_ground_state": ["The learned potential PET-OMat, first guess at the structure, which DFT may not use (13 atoms): 9 s on 4 vCPUs (AMD EPYC).", "r²SCAN+U single point, 3 runs (13 atoms, spin-polarised): from 3 s (64 k-points) to 3 s (294 k-points) on one H100 GPU, summing to 9 s.", "r²SCAN+U single point (13 atoms, 288 k-points, spin-polarised): 31 s on 16 vCPUs (Intel Xeon).", "r²SCAN+U search for the lowest filling of the orbitals (13 atoms, 3×3×3 k-mesh, spin-polarised, light settings): 4 s on one H100 GPU.", "r²SCAN+U search for the lowest filling of the orbitals (13 atoms, 3×3×3 k-mesh, spin-polarised, light settings): 18 s on 4 vCPUs (AMD EPYC).", "r²SCAN+U relaxation (13 atoms, 144 k-points, spin-polarised, 8 steps): 30 s on 16 vCPUs (AMD EPYC).", "r²SCAN+U single point, 40 runs (spin-polarised): from 7 s (13 atoms, 120 k-points, light settings) to 43 s (13 atoms, 294 k-points) on 16 vCPUs, summing to 8.6 min.", "r²SCAN+U single point, 2 runs (13 atoms, 36 k-points, spin-polarised, light settings): 9 to 11 s each on 4 vCPUs (AMD EPYC).", "r²SCAN+U relaxation (13 atoms, 64 k-points, spin-polarised, 9 steps): 21 s on 16 vCPUs (AMD EPYC).", "r²SCAN+U single point with band energies, 3 runs (13 atoms, 294 k-points, spin-polarised): from 28 s (bands at 54 k-points) to 36 s (bands at 204 k-points) on 16 vCPUs, summing to 95 s.", "Together these used 3.1 vCPU-hours and 13 s of an H100."]}}